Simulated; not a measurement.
{"formula": "Sr2NbMoO6", "space_group": "C2/m", "property": "band gap and magnetic moments under pressure", "method": {"name": "r²SCAN+U (U = 2.7 eV on Mo), from cells of slightly less and more volume with the shape and atoms relaxed, at 0 K", "program": "dft", "known_error": "In our tests of r²SCAN on nine mostly stiff crystals without moments, the gap's dE/d ln V was on average 1.0 eV from the measured one and its dE/dP 7 meV per GPa, though a soft crystal's error per GPa can be many times that, and those tests say nothing of a magnet's slopes."}, "notes": ["The remaining notes are on the crystal's structure and ground state.", "A non-collinear magnetic order, of which none was calculated, may be lower.", "The gap in r²SCAN+U may be too narrow, but a U on Mo or W can also open a gap in a crystal that is really a metal.", "r²SCAN+U can choose the wrong magnetic order, or give one to a crystal that really has none."], "caution": "The crystal's structure or ground state is in some doubt; see the notes after the results.", "structure": {"cell": {"a": 9.859, "b": 5.691, "c": 5.743, "beta": 125.45}, "sites": [["Sr", "4i", 0.25, 0, 0.7558], ["Nb", "2a", 0, 0, 0], ["Mo", "2d", 0, 0.5, 0.5], ["O", "4i", 0.2423, 0, 0.3087], ["O", "8j", 0.0356, 0.2443, 0.7937]], "relaxed_in": "r²SCAN+U (U = 2.7 eV on Mo)", "starting_structure": "a calculated one, made by putting other elements into a structure from the Materials Project or the Crystallography Open Database and relaxing it with the learned potential PET-OMat"}, "values": {"gap_slope_with_pressure_meV_per_GPa": -16.4, "gap_slope_with_log_volume_eV": 2.77, "least_direct_gap_slope_with_log_volume_eV": 2.27, "log_moment_slope_with_log_volume": 0.26, "hydrostatic_bulk_modulus_GPa": 169}, "ground_state": {"method": "r²SCAN+U", "program": "dft", "energy_above_hull_meV_per_atom": 0, "band_gap_eV": 1.61, "magnetic_order": "antiferromagnetic"}, "notes_on_the_results": {"notes": ["With 2% less and more volume (steps of 0.02 in ln V), and the shape and atoms relaxed, in the same magnetic order, the pressure changes by +3.52 and −3.23 GPa, which is a bulk modulus of 169 GPa. Each 1% of volume changes a by 0.33%, b by 0.37% and c by 0.26%, and the angles too.", "The r²SCAN+U gap changes by −54 meV when squeezed and by +57 meV when stretched, so dE/d ln V is 2.77 eV and dE/dP is −16.4 meV per GPa.", "The least direct gap changes by −45 meV when squeezed and by +46 meV when stretched, so its dE/d ln V is 2.27 eV and its dE/dP is −13.4 meV per GPa.", "The integral of the spin density's size, which is 0.29 μB per atom, changes by −0.53% when squeezed and by +0.51% when stretched, so d ln m/d ln V is 0.26.", "The remaining notes are on the crystal's structure and ground state.", "The lowest calculated mixture of competing phases rests on the fitted energy of Mo, with which that metal's compounds are usually off by 0.1 eV for each of its atoms, and seldom by over 0.3. Alloys and other metal-rich compounds of Mo are left out in r²SCAN+U, and one of them might lower the mixture.", "In its magnetic order, a distortion shifts atoms by up to 0.04 Å, which is averaged out in the structure that is given."]}, "run_times": {"this_property": ["r²SCAN+U relaxation in a fixed cell, 11 runs (20 atoms, 150 k-points, spin-polarised): from 22 s (1 step) to 68 s (4 steps) on 16 vCPUs (AMD EPYC), summing to 7.1 min.", "r²SCAN+U single point with band energies, 3 runs (20 atoms, 150 k-points, spin-polarised): from 25 s (bands at 37 k-points) to 34 s (bands at 83 k-points) on 16 vCPUs (AMD EPYC), summing to 92 s.", "Together these used 2.3 vCPU-hours."]}}